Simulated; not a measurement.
{"formula": "YZrCo6B4", "space_group": "Pmmm", "property": "relaxed structure and formation energy", "method": {"name": "r²SCAN", "program": "dft", "known_error": "On magnetic metals in our tests, it missed measured formation enthalpies by 0.08 eV per atom and volumes by 2% on average. Its competing phases and elements may have used any of our builds. Put on one zero, their energies agreed within 0.13 meV per atom in nine of ten, but about one magnetic run in fifty ended in another state."}, "notes": ["A learned potential took the relaxation's first steps, and DFT finished it. No distortion of lower symmetry was looked for, except any that an order of spins or orbitals brings, so the crystal may be unstable against one.", "The hull is built from a list of measured and predicted phases of these elements, in the same method. Most of those were relaxed by a learned potential and then loosely by DFT, which in a few left the potential's cell as it was.", "In our tests the cohesive energies of 22 transition metals missed by 0.4 eV per atom on average, and a compound carries its elements' errors in proportion.", "The states at the Fermi level are averaged over about 0.1 eV.", "A label such as Co1 counts that element's sites, in the structure's order.", "Our list of phases has no other structure of this formula, so none was compared.", "r²SCAN puts the magnetic metals Cr, Fe and Co too low in energy beside many of their compounds, so one that has been made can seem unstable, most of all where that element is among its competing phases. In our tests, the formation energies of CoSb, Co₂P, Zr₂Co, HfCo₂, FeGe, FeSi and Cr₃Si lay about 0.1 to 0.2 eV per atom above measured ones, but those of Pt's alloys with Cr or Fe (CrPt₃, FePt, FePt₃ and Fe₃Pt) lay about as far below.", "r²SCAN can give a metal moments that are too large, or that the real one lacks, and can choose the wrong order."], "caution": "Some of these results are doubtful; see the notes after them.", "structure": {"cell": {"a": 2.936, "b": 4.972, "c": 8.617}, "sites": [["Y", "1a", 0, 0, 0], ["Zr", "1g", 0, 0.5, 0.5], ["Co", "1d", 0.5, 0, 0.5], ["Co", "1f", 0.5, 0.5, 0], ["Co", "4v", 0.5, 0.2531, 0.2553], ["B", "2q", 0, 0, 0.335], ["B", "2r", 0, 0.5, 0.1685]], "relaxed_in": "r²SCAN", "before_relaxation": {"source": "a calculated one, made by putting other elements into a structure from the Materials Project or the Crystallography Open Database and relaxing it with the learned potential PET-OMat", "space_group": "Pmmm", "cell": {"a": 3.034, "b": 4.914, "c": 8.521}, "sites": [["Y", "1a", 0, 0, 0], ["Zr", "1g", 0, 0.5, 0.5], ["Co", "1d", 0.5, 0, 0.5], ["Co", "1f", 0.5, 0.5, 0], ["Co", "4v", 0.5, 0.2539, 0.2562], ["B", "2q", 0, 0, 0.336], ["B", "2r", 0, 0.5, 0.1693]]}}, "values": {"formation_energy_eV_per_atom": -0.441, "energy_above_hull_meV_per_atom": 44, "cohesive_energy_eV_per_atom": 5.69, "band_gap_eV": 0.0, "states_at_fermi_level_per_eV_per_atom": 0.22, "unenhanced_sommerfeld_coefficient_mJ_per_K2_per_mol_of_atoms": 0.52, "density_g_per_cm3": 7.62, "volume_Å3_per_atom": 10.48, "magnetic_order": "ferrimagnetic", "kind_of_order_is_decided_in_this_method": false, "net_moment_μB_per_formula_unit": 0.27, "dimensions_of_bonding": 3, "is_polar": false, "nearest_neighbours_Å": {"Co–B": 2.04, "Zr–Co": 2.85, "Y–B": 2.88}, "neighbours": {"Y": "6 B (4 at 2.88 and 2 at 2.89 Å), 12 Co (4 at 2.89 and 8 at 2.93 Å) and 2 Y at 2.94 Å", "Zr": "12 Co (8 at 2.85 and 4 at 2.89 Å), 6 B at 2.86 Å and 2 Zr at 2.94 Å", "Co1": "4 B at 2.04 Å, 4 Co at 2.46 Å and 4 Zr at 2.89 Å", "Co2": "4 B at 2.06 Å, 4 Co at 2.52 Å and 4 Y at 2.89 Å", "Co3": "4 B at 2.05 Å, 4 Co (2 at 2.46 and 2 at 2.52 Å), 2 Zr at 2.85 Å and 2 Y at 2.93 Å", "B1": "6 Co (2 at 2.04 and 4 at 2.05 Å), 2 Zr at 2.86 Å and 1 Y at 2.89 Å [BCo₆Zr₂Y tricapped trigonal prism]", "B2": "6 Co (4 at 2.05 and 2 at 2.06 Å), 1 Zr at 2.86 Å and 2 Y at 2.88 Å [BCo₆ZrY₂ tricapped trigonal prism]"}, "lowest_mixture_of_other_formulas": [{"formula": "YCo2B2", "space_group": "I4/mmm", "share_of_atoms": 0.417, "formation_energy_eV_per_atom": -0.526, "structure_is_from": "the Materials Project"}, {"formula": "Co", "share_of_atoms": 0.333}, {"formula": "ZrB2", "space_group": "P6/mmm", "share_of_atoms": 0.25, "formation_energy_eV_per_atom": -1.063, "structure_is_from": "the Materials Project"}], "energy_above_that_mixture_meV_per_atom": 44}, "notes_on_the_results": {"notes": ["The formation energy is relative to hcp Y (ferromagnetic in r²SCAN, unlike the real metal; the moments lower that metal by about 40 meV per Y atom), ω-Zr (lower in r²SCAN than its usual form), ferromagnetic fcc Co (lower in r²SCAN than its usual form) and α-rhombohedral B.", "The magnetic order is undecided, since the lowest states are too close to rank with confidence."]}, "run_times": {"relaxation_and_ground_state": ["The learned potential PET-OMat, first guess at the structure, which DFT may not use (12 atoms): 11 s on 4 vCPUs (AMD EPYC).", "r²SCAN single point, 14 runs: from 12 s (12 atoms, 72 k-points, spin-polarised) to 4.7 min (24 atoms, 180 k-points, spin-polarised, light settings) on 4 vCPUs, summing to 16 min.", "r²SCAN single point, 7 runs (12 atoms, spin-polarised): from 7 s (360 k-points, light settings) to 19 s (672 k-points) on 16 vCPUs, summing to 78 s.", "r²SCAN single point, 2 runs (spin-polarised): 4 s (12 atoms, 780 k-points) and 6 s (24 atoms, 390 k-points) on one H100 GPU.", "r²SCAN relaxation (12 atoms, 288 k-points, spin-polarised, 9 steps): 6 s on one H100 GPU.", "r²SCAN relaxation, 3 runs (spin-polarised): from 47 s (12 atoms, 780 k-points, 5 steps) to 82 s (24 atoms, 390 k-points, 4 steps) on 16 vCPUs, summing to 3.4 min.", "r²SCAN single point, 2 runs (24 atoms, spin-polarised, light settings): 18 s (180 k-points) and 28 s (192 k-points) on one H100 GPU.", "r²SCAN single point, 2 runs (24 atoms, 180 k-points, spin-polarised, light settings): 28 to 37 s each on 16 vCPUs (AMD EPYC).", "r²SCAN single point (24 atoms, 180 k-points, spin-polarised, light settings): 73 s on 4 vCPUs (AMD EPYC 9R45).", "r²SCAN single point with band energies (12 atoms, 780 k-points, bands at 308 k-points, spin-polarised): 2.0 min on 4 vCPUs (Intel Xeon 6975P-C).", "Together these used 2.8 vCPU-hours and 62 s of an H100."]}}